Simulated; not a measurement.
{"formula": "AgCuIn2S4", "space_group": "I-4", "property": "phonon spectrum", "method": {"name": "harmonic phonons by finite displacements in r²SCAN", "program": "The DFT code for the forces and phonopy 4.13 for the interpolation, with our own scripts for the force constants and sums", "known_error": "In our tests of r²SCAN on insulators without moments, the highest optical frequency at Γ, without any longitudinal shift, was typically 1.3% from the measured one (91 crystals) and the entropy at 298 K 1.2% (62), with nine in ten within about 6 and 4%, but one soft polar mode was 30% too low."}, "notes": ["The force constants are from frozen waves at 4 distinct wavevectors, on a superlattice that is at least 11 Å across.", "The LO–TO splitting is from Born charges and ε∞ found by perturbation theory with r²SCAN.", "The optical frequencies at Γ are without the shift of the longitudinal modes.", "The sums over the modes are given whether or not the crystal survives to each temperature, and leave out anharmonicity and thermal expansion.", "An instability between the calculated wavevectors could be missed, as could a weak one to a uniform strain.", "The Debye temperature is that of a Debye spectrum with the same mean frequency, and can lie far from the usual one, which rests on the sound waves.", "The dispersion's lines are in the reciprocal axes of the conventional cell, and run from Γ up to the wave that doubles the primitive cell. A point with * is interpolated, which is least sure for the lowest branches, and can make a real mode imaginary. At ζ = 0 the longitudinal modes have their shift for that direction.", "Wavevectors q are in the reciprocal axes of the conventional cell.", "The remaining notes are on the crystal's structure and ground state.", "r²SCAN puts Cu's and Ag's filled d levels too high, so such a compound's gap is typically 0.6 to 1.1 eV too narrow, and can close."], "structure": {"cell": {"a": 5.671, "c": 11.362}, "sites": [["Ag", "2a", 0, 0, 0], ["Cu", "2c", 0, 0.5, 0.25], ["In", "2b", 0, 0, 0.5], ["In", "2d", 0, 0.5, 0.75], ["S", "8g", 0.2318, 0.2588, 0.3668]], "relaxed_in": "r²SCAN", "starting_structure": "a calculated one from the Materials Project"}, "values": {"has_imaginary_modes": false, "highest_frequency_cm-1": 340, "optical_frequencies_at_gamma_cm-1": [48, 48, 61, 80, 82, 82, 129, 129, 148, 217, 226, 226, 255, 280, 280, 281, 302, 312, 312, 317, 319], "highest_longitudinal_frequency_at_gamma_cm-1": 340, "frequencies_at_zone_boundary_cm-1": {"q = (1/2, 1/2, 0)": [38, 43, 43, 48, 51, 57, 75, 75, 118, 123, 130, 140, 222, 232, 233, 244, 277, 279, 288, 302, 306, 319, 319, 324], "q = (0, 0, 1)": [40, 40, 53, 56, 56, 64, 64, 72, 110, 110, 136, 136, 229, 229, 243, 245, 285, 285, 290, 297, 307, 307, 321, 336], "q = (1/2, 0, 1/2)": [42, 44, 47, 59, 65, 69, 80, 81, 108, 117, 131, 136, 225, 237, 239, 243, 270, 280, 294, 304, 316, 317, 322, 324]}, "dispersion_cm-1": {"(ζ, 0, 0)": {"ζ = 0": [0, 0, 0, 48, 48, 61, 80, 82, 82, 129, 129, 148, 217, 226, 238, 255, 280, 281, 295, 302, 312, 317, 319, 324], "ζ = 1/4*": [30, 31, 48, 51, 58, 62, 74, 82, 84, 128, 129, 145, 221, 230, 238, 251, 274, 280, 298, 304, 312, 318, 319, 324], "ζ = 1/2*": [42, 45, 47, 55, 66, 71, 80, 81, 103, 123, 127, 138, 225, 235, 239, 245, 269, 282, 294, 309, 311, 318, 322, 324], "ζ = 3/4*": [43, 44, 50, 60, 63, 66, 69, 74, 113, 115, 131, 136, 227, 233, 240, 246, 275, 285, 291, 305, 308, 313, 322, 331], "ζ = 1": [40, 40, 53, 56, 56, 64, 64, 72, 110, 110, 136, 136, 229, 229, 243, 245, 285, 285, 290, 297, 307, 307, 321, 336]}, "(ζ, ζ, 0)": {"ζ = 0": [0, 0, 0, 48, 48, 61, 80, 82, 82, 129, 129, 148, 217, 226, 238, 255, 280, 281, 295, 302, 312, 317, 319, 324], "ζ = 1/8*": [19, 26, 41, 48, 53, 61, 76, 81, 84, 128, 130, 146, 219, 227, 238, 253, 276, 281, 297, 301, 313, 316, 320, 325], "ζ = 1/4*": [33, 43, 47, 48, 61, 70, 77, 80, 85, 126, 130, 143, 222, 230, 239, 248, 271, 280, 294, 304, 311, 316, 322, 325], "ζ = 3/8*": [40, 43, 45, 46, 60, 65, 72, 77, 106, 126, 130, 141, 223, 232, 236, 245, 273, 279, 291, 305, 306, 318, 321, 325], "ζ = 1/2": [38, 43, 43, 48, 51, 57, 75, 75, 118, 123, 130, 140, 222, 232, 233, 244, 277, 279, 288, 302, 306, 319, 319, 324]}, "(0, 0, ζ)": {"ζ = 0": [0, 0, 0, 48, 48, 61, 81, 82, 82, 129, 129, 148, 226, 226, 239, 255, 280, 280, 281, 305, 312, 312, 317, 340], "ζ = 1/4*": [16, 16, 31, 48, 48, 60, 80, 80, 80, 130, 130, 146, 226, 226, 239, 255, 280, 280, 282, 304, 312, 312, 318, 339], "ζ = 1/2*": [29, 29, 50, 50, 53, 65, 74, 74, 77, 133, 133, 138, 228, 228, 239, 253, 282, 282, 285, 301, 310, 310, 320, 338], "ζ = 3/4*": [38, 38, 53, 53, 53, 68, 68, 74, 89, 126, 135, 135, 229, 229, 240, 249, 284, 284, 289, 298, 308, 308, 321, 337], "ζ = 1": [40, 40, 53, 56, 56, 64, 64, 72, 110, 110, 136, 136, 229, 229, 243, 245, 285, 285, 290, 297, 307, 307, 321, 336]}}, "density_of_states": {"bin_width_cm-1": 20, "percent_of_modes": [0, 3, 15, 13, 3, 3, 11, 1, 0, 0, 0, 12, 5, 5, 8, 12, 8]}, "mean_frequency_cm-1": 180, "mean_frequency_by_element_cm-1": {"Ag": 70, "Cu": 106, "In": 122, "S": 255}, "debye_temperature_of_the_mean_frequency_K": 345, "widest_gap_cm-1": 69, "branch_groups": [{"branches": 12, "range_cm-1": [0, 148], "kinetic_energy_percent": {"In": 41, "Ag": 24, "Cu": 23, "S": 12}}, {"branches": 4, "range_cm-1": [217, 255], "kinetic_energy_percent": {"S": 88}}, {"branches": 8, "range_cm-1": [268, 340], "kinetic_energy_percent": {"S": 88, "In": 12}}], "zero_point_energy_meV_per_atom": 33.5, "vibrational_free_energy_meV_per_atom": {"50 K": 32, "100 K": 27, "200 K": 6, "298 K": -26, "600 K": -166, "1000 K": -410}, "vibrational_entropy_J_per_K_mol_atoms": {"50 K": 6.0, "100 K": 14.0, "200 K": 26.6, "298 K": 35.5, "600 K": 52.2, "1000 K": 64.7}, "isochoric_heat_capacity_J_per_K_mol_atoms": {"50 K": 8.6, "100 K": 14.9, "200 K": 21.0, "298 K": 23.0, "600 K": 24.4, "1000 K": 24.8}, "isochoric_specific_heat_at_298_K_J_per_g_K": 0.348, "mean_on_site_force_constant_N_per_m": {"Ag": 47, "Cu": 53, "In": 151, "S": 134}, "rms_displacement_along_one_axis_at_298_K_Å": {"Ag": 0.165, "Cu": 0.142, "In": 0.112, "S": 0.112}, "rms_displacement_along_one_axis_at_0_K_Å": {"Ag": 0.054, "Cu": 0.056, "In": 0.042, "S": 0.053}, "rms_displacement_by_axis_at_298_K_Å": {"Ag": {"c": 0.16, "perpendicular to c": 0.167}, "Cu": {"c": 0.142, "perpendicular to c": 0.142}, "In": {"c": 0.108, "perpendicular to c": 0.113}, "S": {"c": 0.113, "perpendicular to c": 0.111}}}, "ground_state": {"method": "r²SCAN", "program": "dft", "energy_above_hull_meV_per_atom": 6, "magnetic_order": "none"}, "notes_on_the_results": {"notes": ["The zone's boundary is listed only where a wave doubles the cell. The softest mode there has 70% of its kinetic energy on Ag, 13% on S and 13% on In, and moves the atoms mostly perpendicular to c. Ag moves furthest."]}, "run_times": {"this_property": ["r²SCAN single point (8 atoms, 288 k-points): 23 s on 4 vCPUs (AMD EPYC).", "r²SCAN single point, 58 runs: from 12 s (8 atoms, 288 k-points) to 47 s (16 atoms, 144 k-points) on 16 vCPUs (AMD EPYC), summing to 25 min.", "r²SCAN DFPT permittivity and Born charges with their ground state (8 atoms, 200 k-points, further k-points of its own for the field's response): 83 s on 16 vCPUs (AMD EPYC).", "phonopy, phonon spectrum and thermal properties from given force constants (8 atoms): 3 s on 4 vCPUs (Intel Xeon).", "phonopy, phonon density of states from given force constants (8 atoms): 2 s on 4 vCPUs (Intel Xeon).", "phonopy, phonon dispersion from given force constants (8 atoms): 1 s on 4 vCPUs (Intel Xeon).", "Together these used 7.1 vCPU-hours."]}}